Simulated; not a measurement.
{"conductor": "Al (fcc)", "grain_boundary": "asymmetric 61.9° boundary (1 -5 5)/(-7 -1 1) (Σ17)", "series": ["Asymmetric high-angle grain boundaries in Al (fcc)", "The asymmetric 61.9° boundary (1 -5 5)/(-7 -1 1) (Σ17) in cubic conductors"], "method_of_the_energies": "Plane-wave PAW DFT in our DFT code, at 0 K, without vibrations or spin–orbit coupling. The periodic cell has 174 atoms, and two boundaries about 17 Å apart, which an inversion makes alike. r²SCAN relaxed its atoms (to 0.015 eV/Å, on a coarser mesh, and without the program's test for saddles) and its third vector. The energies are single points on a mesh of 294 k-points in the whole zone, in 3 layers along the normal, with a Gaussian smearing of 0.15 eV extrapolated to none, and with the search for lower electronic states on. Those in PBEsol and RPBE are on r²SCAN's structures, scaled evenly to each method's own bulk volume. The plane waves fade out smoothly around 450 eV in r²SCAN, 450 eV in PBEsol and 450 eV in RPBE. The boundary's energy is the excess over the perfect crystal, on the same k-points in the plane, so that much of their error cancels.", "method_of_the_resistance": "Landauer transmission at zero bias between two semi-infinite perfect crystals, from plane-wave PAW DFT in our DFT code, in r²SCAN, PBEsol and LAK (the meta-GGA of Lebeda, Aschebrock and Kümmel), all on one structure. The junction's potential comes from a slab of 252 atoms, with about 15 Å or more of each crystal, k-points that span 38 Å or more, a Gaussian smearing of 0.1 eV and no search for lower electronic states. Each crystal's potential comes from a bulk run of its own. The plane waves fade out smoothly around 300 eV in r²SCAN, 300 eV in PBEsol and 570 eV in LAK. The conductance per area, G, is averaged over the electrons' energies at 300 K, with the atoms at rest, and is summed over 62 inequivalent k-points in r²SCAN, on a fixed mesh of 12×10. With G₁ and G₂ the perfect crystals' ballistic conductances, the specific resistance is 1/G − (1/G₁ + 1/G₂)/2, a formula that takes the arriving electrons' directions to be randomised. 1 fΩ m² is 10⁻¹⁵ Ω m². The junction is one boundary of the periodic cell, cut midway to the next on each side, and not relaxed again. The program's second, refined self-consistent run was left out.", "structure_found_by": "Learned potentials only proposed the structures. 2 independent searches, and one more from their best, made 3,331 trials on the learned NEP89 and PET-MAD-XS, many with annealing, that varied the grains' slide and the boundary's number of atoms. The learned PET-MAD ranked the best. r²SCAN relaxed 5 candidates, and this is the lowest that ended soundly, as the relaxation's mesh ranked them. No larger repeat was tried, and the search kept the boundary to a layer about 10 Å thick.", "tests": "These tests began from our usual meshes, which have a single layer of k-points along the normal. We tested one randomly drawn high-angle boundary in each of nine conductors, in r²SCAN. Grains about 1.7 times as thick changed the energy by at most 3%. Outside MoSi2, they changed the resistance by 4% in Cu and by under 2% in the rest. In six, 18 Å of each crystal in place of 11, and a finer sum over k-points, each changed the resistance by under 1%. MoSi2's changed by 7% with a longer slab and by 2% with a finer sum. Searches twice as long, from other seeds, changed the energy by at most 1.9% for eight boundaries in elemental metals and eight in compounds, but two of their resistances by 5 and 9%. For one boundary each in CoAl, RhAl, IrAl, NiSi and NiSi2, 22 Å of each crystal in place of 15 changed the resistance by at most 0.4%, though a crystal's potential had strayed by up to 0.5 eV. On 15 ordered grain boundaries in 11 conductors, 25 Å of each crystal in the slab changed the resistance by at most 0.5%. As a second code, SIESTA with TBtrans repeated 21 of our smaller general boundaries and faults in PBEsol, on the same structures and by the same formula. Of those, 9 had guests, and all were drawn at random. Our DFT code's whole resistance differed from SIESTA's by a median 0.9%, and by at most 19%.", "lab_check": "This method missed its lab check. As a share of what measured polycrystals show for each boundary crossed, which is itself uncertain by up to twofold, the median resistance of three to five clean general boundaries was about 110% in Al, 30% in Cu and 30% in Ni. Against less certain measurements it was about 110% in Ag, 50% in Au and 90% in Mo. In Zn the search gave too few boundaries to compare. Earlier studies by this method missed too, as real boundaries in bulk metals resisted more than the calculated ones. These energies haven't been compared with measurements.", "geometry": {"chosen": "At random, from the boundaries with unlike planes on the two sides that fit a small periodic cell, are turned by over 15° and lie over 10° from a symmetric one, leaving out those near Σ3 to Σ11. It stands for a general boundary, but isn't a draw from a real film's.", "lower grain": {"plane": "(1 -5 5)", "along_x": "[0 -1 -1]"}, "upper grain": {"plane": "(-7 -1 1)", "along_x": "[0 -1 -1]"}, "disorientation_deg": 61.9, "that_smallest_equivalent_rotation's_axis_from_the_boundary's_normal_deg": 37, "sigma": 17, "largest_strain_of_either_grain_in_the_plane_percent": 0.0, "r²SCAN_lattice_constants_A": [3.995, 3.995, 3.995]}, "energy_J_m2": {"r²SCAN": 0.46, "PBEsol": 0.4, "RPBE": 0.35}, "resistance": {"r²SCAN": {"specific_resistance_fOhm_m2": 0.375, "conductance_per_fOhm_m2": 0.9231, "perfect_crystal's_ballistic_conductance_per_fOhm_m2": {"lower grain": 1.37, "upper grain": 1.46}, "percent_of_channels_reflected": {"lower grain": 32.5, "upper grain": 36.8}, "percent_that_must_reflect_for_want_of_a_channel_at_the_same_wavevector_of_this_cell": {"lower grain": 2.0, "upper grain": 9.0}, "change_in_the_resistance_on_every_other_k_point_percent": -0.1}, "PBEsol": {"specific_resistance_fOhm_m2": 0.331, "conductance_per_fOhm_m2": 0.9975, "perfect_crystal's_ballistic_conductance_per_fOhm_m2": {"lower grain": 1.44, "upper grain": 1.54}, "percent_of_channels_reflected": {"lower grain": 30.7, "upper grain": 35.3}, "percent_that_must_reflect_for_want_of_a_channel_at_the_same_wavevector_of_this_cell": {"lower grain": 2.0, "upper grain": 9.0}, "change_in_the_resistance_on_every_other_k_point_percent": 3.1}, "LAK": {"specific_resistance_fOhm_m2": 0.386, "conductance_per_fOhm_m2": 0.9019, "perfect_crystal's_ballistic_conductance_per_fOhm_m2": {"lower grain": 1.34, "upper grain": 1.43}, "percent_of_channels_reflected": {"lower grain": 32.7, "upper grain": 37.0}, "percent_that_must_reflect_for_want_of_a_channel_at_the_same_wavevector_of_this_cell": {"lower grain": 2.0, "upper grain": 9.0}, "change_in_the_resistance_on_every_other_k_point_percent": -0.2}}, "its_range_across_methods_as_percent_of_their_mean": 15.2, "resistivity_that_one_such_boundary_across_a_line_every_10_nm_would_add_uOhm_cm": {"r²SCAN": 3.75, "PBEsol": 3.31, "LAK": 3.86}, "resistance_over_that_of_a_wall_that_scatters_every_electron_at_random": {"r²SCAN": 0.53, "PBEsol": 0.49, "LAK": 0.53}, "copper_by_the_same_methods": {"of": "the same boundary", "specific_resistance_fOhm_m2": {"r²SCAN": 0.145, "PBEsol": 0.145, "LAK": 0.148}, "this_one's_over_that": {"r²SCAN": 2.6, "PBEsol": 2.3, "LAK": 2.6}}, "the_boundary": {"about": "In r²SCAN, against the perfect crystal with as many atoms. An atom is disturbed if its dozen or so nearest neighbours lie, as a root mean square, over 0.28 Å from their places on either side.", "repeat's_area_A2": 85.5, "excess_volume_A3_per_A2": 0.28, "disturbed_atoms_per_nm2": 24.6, "thickness_of_their_layer_A": 3.7, "change_in_pairs_within_3.41_A_per_nm2": {"Al–Al": -10.5}, "shortest_distances_A": {"Al–Al": {"here": 2.68, "in_the_bulk": 2.82}}, "roomiest_hole's_distance_to_its_atoms_A": {"here": 2.32, "in_the_bulk": 2.0}}, "structure": {"repeat_in_the_plane_A": [[8.4739, 0.0, 0.0], [1.4123, 10.086, 0.0]], "lower_crystal": {"fills_the_heights_below_A": -0.28, "vectors_A": [[-2.8246, 0.0, 0.0], [-1.4123, -10.086, 0.0], [0.0, 3.9553, 0.5594]], "atoms_A": [["Al", 4.237, 10.086, 0.0]]}, "atoms_between_A": [["Al", 2.825, 0.0, 0.0], ["Al", 5.649, 0.0, 0.0], ["Al", 0.0, 0.0, 0.0], ["Al", 2.826, 3.947, 0.557], ["Al", 5.651, 3.947, 0.557], ["Al", 8.475, 3.947, 0.557], ["Al", 8.477, 7.921, 1.124], ["Al", 2.828, 7.921, 1.123], ["Al", 5.652, 7.921, 1.124], ["Al", 1.418, 1.762, 1.687], ["Al", 4.243, 1.762, 1.687], ["Al", 7.067, 1.762, 1.687], ["Al", 4.243, 5.738, 2.231], ["Al", 7.068, 5.737, 2.231], ["Al", 1.419, 5.738, 2.23], ["Al", 7.07, 9.692, 2.847], ["Al", 1.421, 9.692, 2.847], ["Al", 4.246, 9.692, 2.847], ["Al", 5.66, 3.54, 3.343], ["Al", 2.835, 3.54, 3.343], ["Al", 8.484, 3.54, 3.343], ["Al", 2.835, 7.541, 3.911], ["Al", 5.659, 7.541, 3.911], ["Al", 8.484, 7.541, 3.911], ["Al", 1.425, 1.375, 4.508], ["Al", 4.25, 1.375, 4.508], ["Al", 7.075, 1.375, 4.508], ["Al", 7.077, 5.316, 4.983], ["Al", 4.252, 5.317, 4.983], ["Al", 1.428, 5.316, 4.983], ["Al", 4.254, 9.318, 5.756], ["Al", 7.079, 9.318, 5.756], ["Al", 1.429, 9.318, 5.756], ["Al", 8.492, 3.213, 6.14], ["Al", 2.843, 3.213, 6.14], ["Al", 5.668, 3.213, 6.14], ["Al", 8.495, 7.026, 6.611], ["Al", 2.845, 7.026, 6.61], ["Al", 5.67, 7.026, 6.611], ["Al", 7.083, 1.191, 7.339], ["Al", 1.434, 1.191, 7.339], ["Al", 4.258, 1.191, 7.339], ["Al", 1.435, 4.789, 7.943], ["Al", 7.084, 4.788, 7.943], ["Al", 4.26, 4.788, 7.944], ["Al", 1.439, 7.433, 8.849], ["Al", 7.088, 7.433, 8.849], ["Al", 4.263, 7.433, 8.849], ["Al", 2.852, 0.005, 9.317], ["Al", 0.027, 0.005, 9.317], ["Al", 5.677, 0.005, 9.317], ["Al", 5.676, 2.822, 9.5], ["Al", 2.851, 2.822, 9.501], ["Al", 8.501, 2.822, 9.501], ["Al", 8.504, 5.559, 10.334], ["Al", 5.68, 5.559, 10.334], ["Al", 2.855, 5.559, 10.333], ["Al", 8.506, 8.356, 11.024], ["Al", 5.681, 8.355, 11.024], ["Al", 2.856, 8.355, 11.024], ["Al", 4.269, 1.075, 11.444], ["Al", 1.444, 1.076, 11.444], ["Al", 7.094, 1.075, 11.444], ["Al", 1.447, 3.776, 11.937], ["Al", 4.271, 3.776, 11.937], ["Al", 7.096, 3.776, 11.937], ["Al", 1.447, 6.541, 12.606], ["Al", 4.272, 6.541, 12.606], ["Al", 7.097, 6.541, 12.606], ["Al", 1.448, 9.364, 13.181], ["Al", 7.098, 9.364, 13.181], ["Al", 4.273, 9.364, 13.182], ["Al", 2.862, 2.035, 13.684], ["Al", 8.512, 2.035, 13.684], ["Al", 5.687, 2.035, 13.684], ["Al", 8.513, 4.775, 14.245], ["Al", 2.863, 4.775, 14.245], ["Al", 5.688, 4.775, 14.245], ["Al", 5.689, 7.56, 14.835], ["Al", 2.864, 7.56, 14.835], ["Al", 8.513, 7.56, 14.835], ["Al", 4.278, 0.252, 15.39], ["Al", 7.102, 0.252, 15.391], ["Al", 1.453, 0.252, 15.39], ["Al", 7.103, 3.011, 15.931], ["Al", 1.454, 3.011, 15.931], ["Al", 4.279, 3.011, 15.93], ["Al", 7.105, 5.78, 16.501], ["Al", 4.28, 5.78, 16.501], ["Al", 1.455, 5.78, 16.501]], "upper_crystal": {"fills_the_heights_above_A": 16.781, "vectors_A": [[-2.8246, 0.0, 0.0], [1.4123, -10.086, 0.0], [0.0, 2.7687, 0.5594]], "atoms_A": [["Al", 7.105, 5.78, 16.501]]}}, "run_times": ["r²SCAN relaxation of the bulk, in our DFT code (1 atoms): 5 s on 16 vCPUs (AMD EPYC).", "search for the boundary's low forms, on the learned potentials NEP89, PET-MAD-XS and PET-MAD, 3 runs: 1,865 to 1,930 s each on 32 vCPUs (AMD EPYC).", "r²SCAN relaxation of a form of the boundary, in our DFT code, 5 runs (156 to 174 atoms): 247 to 1,731 s each on 16 vCPUs (AMD EPYC, Intel Xeon).", "r²SCAN single points of the grains' perfect crystals, in our DFT code (1 atoms): 36 s on 16 vCPUs (Intel Xeon).", "r²SCAN single point of the bicrystal, in our DFT code (174 atoms): 52 s on one H100.", "r²SCAN single points of the grains' perfect crystals, in our DFT code (1 atoms): 15 s on one H100.", "PBEsol relaxation of the bulk, in our DFT code (1 atoms): 5 s on 16 vCPUs (AMD EPYC).", "PBEsol single point of the bicrystal, in our DFT code (174 atoms): 43 s on one H100.", "PBEsol single points of the grains' perfect crystals, in our DFT code (1 atoms): 12 s on one H100.", "RPBE relaxation of the bulk, in our DFT code (1 atoms): 6 s on 16 vCPUs (AMD EPYC).", "RPBE single point of the bicrystal, in our DFT code (174 atoms): 43 s on one H100.", "RPBE single points of the grains' perfect crystals, in our DFT code (1 atoms): 12 s on one H100.", "r²SCAN transmission in our DFT code (252 atoms): 49 s on one H100.", "PBEsol transmission in our DFT code (252 atoms): 45 s on one H100.", "LAK transmission in our DFT code (252 atoms): 97 s on one H100."]}